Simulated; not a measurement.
{"material": "amorphous Hf₈₃Al₁₂Zr₅ oxide", "family": "amorphous high-κ oxides", "design": {"base": "Hf", "second": "Al", "second_percent": 12, "third": "Zr", "third_percent": 5, "fourth": null, "fourth_percent": 0, "nitrogen": 0}, "nominal_atomic_percent": {"Al": 4.08, "Hf": 28.23, "O": 65.99, "Zr": 1.7}, "method": "One cell of this glass, which learned potentials quenched from the melt and DFT then relaxed. One cell's values scatter about the glass's. Springs kept the hot anions from pairing. So fast a quench leaves more disorder than a real glass has, and the composition may really crystallise or unmix. VASP then calculated the cells in r²SCAN+rVV10 at one k-point, without spin. A cell counts as relaxed if no force is over 0.15 eV/Å. A learned potential proposes how the ions follow a strain or a field, and directions in which it slides are pinned. That can leave one cell's modulus a fifth too high. The moduli are Voigt's averages, an upper bound. Neighbours are counted within 1.32 times the cation's usual distance to its three nearest anions, and their means are over the cations. The mean bond length averages each kind of bond's median. The formation energy is from the elements' crystals and molecules, whose runs had their own cutoff and k-meshes, with no correction. The electrons' responses are plain r²SCAN's. The spectrum is of independent electrons on a finer mesh, with the empty bands raised by HSE06's shift. Tauc's line is fitted where α is 30,000 to 200,000 per cm, and no gap is given where it ends well below the cells' lowest transitions. The index is at 633 nm, from ε∞ in a finite field, with that spectrum's dispersion.", "check_against_measurements": {"summary": "Against measurements on dense films and bulk glasses of oxides and oxynitrides, this method's mean error, and its root-mean-square error in a change, were: density 1% low and 5% (45 cases); Young's modulus 18% low and 21% (29 cases); index 1% high and 3% (34 cases); dielectric constant κ 3% low and 37% (76 cases); Tauc gap 13% low and 23% (31 cases, and 1 with no value). Over amorphous materials of all sorts, they were 1% high and 2% for 50 bond lengths, and 1% high and 13% for 53 coordination numbers. No formation energy or thermal conductivity was compared.", "properties": {"density": {"bar": "met", "least_change_taken_as_resolved": "12%"}, "Young's modulus": {"bar": "missed, with an error in a change of 21% (23% among films), against a bar of 11% and 64% for predicting no change", "least_change_taken_as_resolved": "26%"}, "refractive index": {"bar": "missed, with an error in a change of 4.1% among films, against a bar of 3.5% and 19% for predicting no change", "least_change_taken_as_resolved": "7%"}, "dielectric constant κ": {"bar": "missed, with an error in a change of 37% (45% among films), against a bar of 15% and 90% for predicting no change", "least_change_taken_as_resolved": "57%"}, "Tauc gap": {"bar": "missed, with an error in a change of 23%, against a bar of 9% and 39% for predicting no change", "least_change_taken_as_resolved": "26%"}, "mean bond length": {"bar": "missed, with an error in a change of 2.7% among films, against a bar of 2% and 22% for predicting no change", "least_change_taken_as_resolved": "4%"}, "mean coordination number": {"bar": "missed, with an error in a change of 13% (15% among films), against a bar of 10% and 69% for predicting no change", "least_change_taken_as_resolved": "17%"}}}, "atoms_in_the_cell": {"Al": 4, "Hf": 28, "O": 66, "Zr": 2}, "density_g_per_cm3": 8.89, "youngs_modulus_gpa": 148.908, "mean_coordination": 6.294, "mean_bond_length_angstrom": 2.084, "formation_energy_ev_per_atom": -3.678, "bulk_modulus_gpa": 140.4, "shear_modulus_gpa": 56.267, "failures": [], "structure_from_the_learned_potential": {"cubic_cell_side_angstrom": 10.619, "positions_angstrom": {"Al": [[9.905, 3.064, 9.988], [7.454, 3.756, 7.804], [9.89, 7.36, 4.492], [3.209, 10.457, 7.858]], "Hf": [[8.914, 5.992, 10.235], [7.515, 1.607, 3.009], [0.766, 5.621, 1.781], [2.536, 7.552, 7.665], [6.256, 4.329, 4.938], [2.678, 5.06, 5.263], [3.543, 5.783, 10.541], [7.875, 0.253, 8.959], [8.241, 6.888, 7.043], [2.374, 7.849, 3.597], [6.779, 3.526, 0.307], [5.424, 1.181, 6.238], [9.879, 9.071, 1.139], [4.543, 4.392, 7.694], [0.257, 10.496, 8.786], [9.728, 4.394, 4.293], [2.553, 8.784, 0.472], [10.444, 2.128, 2.151], [4.433, 10.276, 3.286], [7.502, 8.942, 3.757], [5.657, 7.907, 8.94], [6.091, 6.518, 2.048], [0.426, 10.146, 3.891], [4.078, 3.372, 2.269], [5.04, 7.84, 5.505], [9.096, 1.203, 6.004], [0.086, 4.615, 7.262], [2.316, 1.918, 4.996]], "O": [[1.182, 8.956, 2.197], [6.493, 10.509, 2.674], [5.012, 7.245, 0.324], [9.098, 9.58, 9.964], [5.989, 2.558, 1.962], [7.817, 4.59, 3.877], [3.402, 0.662, 6.218], [3.787, 2.038, 0.467], [5.597, 9.825, 5.067], [8.564, 8.09, 5.459], [8.419, 3.953, 9.406], [9.933, 6.136, 3.189], [10.199, 7.123, 0.684], [1.962, 1.05, 8.677], [5.127, 4.877, 3.317], [8.514, 2.604, 1.343], [3.212, 4.225, 9.183], [4.318, 6.355, 8.481], [0.604, 2.155, 0.343], [9.713, 0.24, 2.189], [1.781, 5.938, 3.697], [7.475, 7.02, 9.114], [4.712, 5.493, 5.906], [0.715, 8.309, 4.824], [6.725, 1.564, 10.071], [8.342, 0.111, 4.532], [6.481, 2.244, 4.635], [6.051, 4.055, 9.02], [6.334, 9.662, 9.611], [7.218, 0.84, 7.102], [9.28, 2.347, 4.022], [4.061, 1.553, 3.759], [2.839, 3.604, 3.858], [6.421, 7.816, 7.01], [2.445, 4.361, 1.063], [7.467, 5.414, 0.969], [5.955, 3.142, 6.777], [3.063, 7.272, 5.528], [3.968, 10.036, 1.344], [9.488, 1.475, 9.242], [2.541, 6.943, 1.503], [10.277, 4.632, 0.332], [1.797, 5.709, 7.087], [3.594, 9.652, 9.547], [0.345, 3.926, 2.787], [0.457, 0.8, 5.571], [8.961, 3.187, 6.799], [9.462, 8.69, 3.212], [5.025, 4.667, 0.832], [9.791, 5.906, 5.753], [1.307, 1.33, 3.227], [0.882, 9.703, 10.534], [4.689, 0.938, 8.28], [3.291, 3.336, 6.407], [2.249, 7.253, 9.659], [1.601, 9.318, 7.71], [0.586, 3.499, 8.78], [9.4, 10.324, 7.427], [4.175, 8.762, 7.341], [6.469, 7.141, 4.183], [7.276, 5.207, 6.709], [4.374, 8.11, 3.349], [2.565, 9.899, 4.085], [0.835, 3.759, 5.532], [7.357, 8.027, 1.906], [9.745, 6.132, 8.319]], "Zr": [[2.232, 2.649, 9.908], [4.935, 0.472, 10.3]]}}, "structure_relaxed_by_dft": {"cubic_cell_side_angstrom": 10.582, "positions_angstrom": {"Al": [[9.848, 3.039, 9.985], [7.427, 3.745, 7.751], [9.844, 7.316, 4.482], [3.168, 10.396, 7.89]], "Hf": [[8.914, 5.993, 10.181], [7.541, 1.585, 2.928], [0.766, 5.621, 1.756], [2.506, 7.504, 7.614], [6.268, 4.298, 4.895], [2.689, 4.996, 5.198], [3.524, 5.81, 10.483], [7.809, 0.253, 8.89], [8.226, 6.875, 7.023], [2.349, 7.847, 3.6], [6.78, 3.525, 0.279], [5.305, 1.198, 6.145], [9.807, 9.055, 1.138], [4.518, 4.375, 7.657], [0.198, 10.436, 8.739], [9.726, 4.371, 4.26], [2.505, 8.796, 0.495], [10.466, 2.1, 2.152], [4.407, 10.237, 3.336], [7.471, 8.907, 3.73], [5.637, 7.877, 8.913], [6.108, 6.486, 2.021], [0.335, 10.1, 3.939], [4.071, 3.44, 2.178], [5.03, 7.781, 5.49], [8.97, 1.217, 5.967], [0.097, 4.589, 7.232], [2.268, 1.856, 5.06]], "O": [[1.137, 8.956, 2.224], [6.449, 10.476, 2.675], [5.011, 7.235, 0.322], [9.049, 9.535, 9.891], [5.976, 2.561, 1.958], [7.818, 4.604, 3.827], [3.299, 0.596, 6.286], [3.762, 2.067, 0.501], [5.608, 9.763, 5.078], [8.509, 8.048, 5.422], [8.397, 3.96, 9.344], [9.92, 6.12, 3.169], [10.182, 7.121, 0.673], [1.908, 1.019, 8.65], [5.124, 4.894, 3.283], [8.533, 2.625, 1.264], [3.215, 4.213, 9.165], [4.299, 6.334, 8.449], [0.614, 2.135, 0.332], [9.568, 0.269, 2.163], [1.795, 5.899, 3.665], [7.461, 6.996, 9.076], [4.703, 5.461, 5.863], [0.697, 8.271, 4.845], [6.702, 1.563, 10.047], [8.417, 0.06, 4.469], [6.645, 2.229, 4.633], [6.033, 4.039, 8.972], [6.291, 9.636, 9.571], [7.143, 0.867, 7.043], [9.275, 2.34, 3.968], [4.222, 1.469, 4.169], [2.894, 3.498, 3.821], [6.398, 7.776, 6.991], [2.457, 4.398, 1.06], [7.477, 5.4, 0.949], [5.922, 3.136, 6.722], [3.05, 7.232, 5.508], [3.896, 10.06, 1.385], [9.435, 1.479, 9.174], [2.531, 6.963, 1.51], [10.26, 4.625, 0.312], [1.836, 5.629, 7.053], [3.572, 9.626, 9.549], [0.372, 3.908, 2.748], [0.412, 0.818, 5.598], [8.943, 3.209, 6.741], [9.437, 8.638, 3.201], [5.036, 4.697, 0.806], [9.774, 5.883, 5.727], [1.32, 1.269, 3.237], [0.839, 9.707, 10.518], [4.634, 0.966, 8.294], [3.289, 3.272, 6.396], [2.242, 7.245, 9.627], [1.552, 9.246, 7.714], [0.579, 3.486, 8.76], [9.295, 10.269, 7.376], [4.141, 8.717, 7.34], [6.448, 7.103, 4.133], [7.26, 5.196, 6.662], [4.356, 8.121, 3.368], [2.539, 9.87, 4.115], [0.86, 3.725, 5.491], [7.365, 8.025, 1.862], [9.759, 6.129, 8.276]], "Zr": [[2.215, 2.624, 9.827], [4.915, 0.483, 10.295]]}}, "run_times": ["melt and quench on the learned potential PET-MAD-S 1.6 (with VASP's single points, to correct its pressure), 6 runs (100 atoms): 5,924 to 9,275 s each on 4 vCPUs (AMD EPYC).", "r²SCAN+rVV10 relaxation in VASP, 6 runs (100 atoms): 446 to 1,217 s each on 16 vCPUs (AMD EPYC).", "r²SCAN response to a field in VASP, 4 runs (100 atoms): 1,337 to 2,215 s each on 16 vCPUs (AMD EPYC).", "r²SCAN+rVV10 force constants in VASP, 4 runs (100 atoms): 475 to 715 s each on 16 vCPUs (AMD EPYC, Intel Xeon).", "r²SCAN+rVV10 elastic constants in VASP, 6 runs (100 atoms): 995 to 2,083 s each on 16 vCPUs (AMD EPYC).", "HSE06 levels in VASP, 4 runs (100 atoms): 259 to 442 s each on 16 vCPUs (AMD EPYC, Intel Xeon).", "r²SCAN optical spectrum in VASP, 4 runs (100 atoms): 622 to 875 s each on 16 vCPUs (AMD EPYC, Intel Xeon)."]}